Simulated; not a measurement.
{"material": "amorphous Hf₀.₉Mg₀.₁O₁.₆₃N₀.₁₈ on 4H-SiC", "family": "amorphous insulators on GaN and silicon carbide", "design": {"channel": "4H-SiC", "host": "Hf", "guest": "Mg", "share": 0.1, "nitrogen": 0.1}, "what": "one periodic stack of amorphous Hf₀.₉Mg₀.₁O₁.₆₃N₀.₁₈ and 4H-SiC(0001), with two interfaces", "formula": "Hf31Mg3C120H24N8O65Si120", "method": "Quenched from the melt with the learned potential PET-MAD, and partly relaxed in r²SCAN with the channel's inner planes held. The barriers use this stack's line-up, HSE06 edges for the channel, and dielectric-dependent PBE0 edges for the vibrating glass. The channel is two mirrored halves, whose backs are capped with hydrogen and face each other across a gap.", "check_against_measurements": {"summary": "Barriers for holes were compared with 18 photoemission values from three groups, mostly of simple oxides on GaN. A change of insulator within one group's values was 0.63 eV off, against 1.03 eV for predicting no change, but among the metal oxides alone it was hardly better than predicting no change. Barriers for electrons failed the same check (1.6 eV off, no better than no change), and oxynitrides, the interface's own dipole and the other properties are unchecked.", "properties": {"barrier for holes": {"bar": "missed, with an error in a change of 0.63 eV, where 0.5 was allowed and predicting no change gives 1.03", "least_change_taken_as_resolved": "0.65 eV"}}, "failed": {"barrier for electrons": "an error in a change of 1.63 eV, against a bar of 0.50 and 1.60 for predicting no change"}}, "known_limit": "Against 12 measured cases on GaN and SiC, ten of this method's conduction edges were within about 0.8 eV, as often high as low. MgO's was about 3 eV too low, and that of an oxide of Al and Ti 1.5 eV too high. So a change in the barrier for electrons between insulators was no better than predicting none.", "caveats": ["By our own rule, a cell is partly crystallised if its cations' strongest Bragg peak is over half a perfect crystal's. Glassy ones have 0.15 to 0.4 of it, and some lie between.", "The hybrid's gaps of these glasses can miss those of real films by about 2 eV either way. Silica's is 9.9 eV against a measured 8.9 (Afanas'ev and Stesmans, 2000), and MgO's barriers on GaN are 2.3 eV for holes and 0.1 for electrons, against a measured 1.2 and 2.8 (Supardan and colleagues, 2019)."], "against_photoemission": "This very pair wasn't compared. In the check's HfO₂ on 4H-SiC, the insulator's conduction edge over the channel's valence edge is 0.23 eV above one group's measured value, and the barrier for holes is 0.57 eV above one group's measured value. Nitrogen moves the valence edge, and this design may miss by another amount.", "quench_ps": 14.1, "partly_crystallised": false, "strongest_bragg_peak_of_the_cations": 0.321, "barriers_ev": {"electrons": 0.618, "holes": 1.698}, "r2scan_gap_at_one_k_point_ev": 2.868, "largest_force_left_ev_angstrom": 0.207, "structure_from_learned_potential": {"lattice_angstrom": [[9.228, 5.328, 0.0], [-9.228, 5.328, 0.0], [0.0, 0.0, 43.728]], "sites_fractional": [["Si", 0.0022, 0.5038, 0.6271], ["Si", 0.1686, 0.8375, 0.6268], ["Si", 0.005, 0.0083, 0.6271], ["Si", 0.1696, 0.3408, 0.6271], ["Si", 0.3366, 0.6708, 0.6265], ["Si", 0.3377, 0.1723, 0.6276], ["Si", 0.5013, 0.5038, 0.6267], ["Si", 0.6687, 0.835, 0.6277], ["Si", 0.5015, 0.9997, 0.6263], ["Si", 0.6699, 0.341, 0.6273], ["Si", 0.8373, 0.6708, 0.6268], ["Si", 0.8361, 0.1697, 0.6281], ["C", 0.169, 0.6705, 0.6128], ["C", 0.3361, 0.004, 0.613], ["C", 0.1712, 0.1731, 0.613], ["C", 0.3352, 0.5041, 0.6123], ["C", 0.5034, 0.8353, 0.6122], ["C", 0.5019, 0.3367, 0.6125], ["C", 0.6696, 0.6699, 0.6128], ["C", 0.8354, 0.0025, 0.6134], ["C", 0.6684, 0.1703, 0.6134], ["C", 0.8366, 0.5044, 0.6123], ["C", 0.0025, 0.8393, 0.6129], ["C", 0.0012, 0.3364, 0.6127], ["Si", 0.1669, 0.6672, 0.5693], ["Si", 0.3339, 0.0009, 0.5694], ["Si", 0.1676, 0.1679, 0.5694], ["Si", 0.3334, 0.5005, 0.5692], ["Si", 0.5007, 0.8335, 0.5691], ["Si", 0.5, 0.3335, 0.5693], ["Si", 0.6672, 0.6672, 0.5694], ["Si", 0.8336, 0.0003, 0.5696], ["Si", 0.6671, 0.1674, 0.5697], ["Si", 0.8337, 0.5005, 0.5692], ["Si", 0.0002, 0.8344, 0.5693], ["Si", 0.9999, 0.3337, 0.5694], ["C", 0.1667, 0.5, 0.5548], ["C", 0.3333, 0.8333, 0.5548], ["C", 0.1667, 1.0, 0.5548], ["C", 0.3333, 0.3333, 0.5548], ["C", 0.5, 0.6667, 0.5548], ["C", 0.5, 0.1667, 0.5548], ["C", 0.6667, 0.5, 0.5548], ["C", 0.8333, 0.8333, 0.5548], ["C", 0.6667, 1.0, 0.5548], ["C", 0.8333, 0.3333, 0.5548], ["C", 0.0, 0.6667, 0.5548], ["C", 0.0, 0.1667, 0.5548], ["Si", 0.1667, 0.5, 0.5115], ["Si", 0.3333, 0.8333, 0.5115], ["Si", 0.1667, 1.0, 0.5115], ["Si", 0.3333, 0.3333, 0.5115], ["Si", 0.5, 0.6667, 0.5115], ["Si", 0.5, 0.1667, 0.5115], ["Si", 0.6667, 0.5, 0.5115], ["Si", 0.8333, 0.8333, 0.5115], ["Si", 0.6667, 1.0, 0.5115], ["Si", 0.8333, 0.3333, 0.5115], ["Si", 0.0, 0.6667, 0.5115], ["Si", 0.0, 0.1667, 0.5115], ["C", 0.1667, 0.6667, 0.4971], ["C", 0.3333, 0.0, 0.4971], ["C", 0.1667, 0.1667, 0.4971], ["C", 0.3333, 0.5, 0.4971], ["C", 0.5, 0.8333, 0.4971], ["C", 0.5, 0.3333, 0.4971], ["C", 0.6667, 0.6667, 0.4971], ["C", 0.8333, 0.0, 0.4971], ["C", 0.6667, 0.1667, 0.4971], ["C", 0.8333, 0.5, 0.4971], ["C", 0.0, 0.8333, 0.4971], ["C", 0.0, 0.3333, 0.4971], ["Si", 0.1667, 0.6667, 0.4539], ["Si", 0.3333, 0.0, 0.4539], ["Si", 0.1667, 0.1667, 0.4539], ["Si", 0.3333, 0.5, 0.4539], ["Si", 0.5, 0.8333, 0.4539], ["Si", 0.5, 0.3333, 0.4539], ["Si", 0.6667, 0.6667, 0.4539], ["Si", 0.8333, 0.0, 0.4539], ["Si", 0.6667, 0.1667, 0.4539], ["Si", 0.8333, 0.5, 0.4539], ["Si", 0.0, 0.8333, 0.4539], ["Si", 0.0, 0.3333, 0.4539], ["C", 1.0, 0.5, 0.4397], ["C", 0.1667, 0.8333, 0.4397], ["C", 0.0, 0.0, 0.4397], ["C", 0.1667, 0.3333, 0.4397], ["C", 0.3333, 0.6667, 0.4397], ["C", 0.3333, 0.1667, 0.4397], ["C", 0.5, 0.5, 0.4397], ["C", 0.6667, 0.8333, 0.4397], ["C", 0.5, 1.0, 0.4397], ["C", 0.6667, 0.3333, 0.4397], ["C", 0.8333, 0.6667, 0.4397], ["C", 0.8333, 0.1667, 0.4397], ["Si", 1.0, 0.5, 0.3964], ["Si", 0.1667, 0.8333, 0.3964], ["Si", 0.0, 0.0, 0.3964], ["Si", 0.1667, 0.3333, 0.3964], ["Si", 0.3333, 0.6667, 0.3964], ["Si", 0.3333, 0.1667, 0.3964], ["Si", 0.5, 0.5, 0.3964], ["Si", 0.6667, 0.8333, 0.3964], ["Si", 0.5, 1.0, 0.3964], ["Si", 0.6667, 0.3333, 0.3964], ["Si", 0.8333, 0.6667, 0.3964], ["Si", 0.8333, 0.1667, 0.3964], ["C", 0.1667, 0.6667, 0.382], ["C", 0.3333, 0.0, 0.382], ["C", 0.1667, 0.1667, 0.382], ["C", 0.3333, 0.5, 0.382], ["C", 0.5, 0.8333, 0.382], ["C", 0.5, 0.3333, 0.382], ["C", 0.6667, 0.6667, 0.382], ["C", 0.8333, 0.0, 0.382], ["C", 0.6667, 0.1667, 0.382], ["C", 0.8333, 0.5, 0.382], ["C", 0.0, 0.8333, 0.382], ["C", 0.0, 0.3333, 0.382], ["H", 0.1667, 0.6667, 0.3575], ["H", 0.3333, 0.0, 0.3575], ["H", 0.1667, 0.1667, 0.3575], ["H", 0.3333, 0.5, 0.3575], ["H", 0.5, 0.8333, 0.3575], ["H", 0.5, 0.3333, 0.3575], ["H", 0.6667, 0.6667, 0.3575], ["H", 0.8333, 0.0, 0.3575], ["H", 0.6667, 0.1667, 0.3575], ["H", 0.8333, 0.5, 0.3575], ["H", 0.0, 0.8333, 0.3575], ["H", 0.0, 0.3333, 0.3575], ["Si", 0.9919, 0.4976, 0.0008], ["Si", 0.1564, 0.8299, 0.0002], ["Si", 0.991, 0.9969, 1.0], ["Si", 0.1582, 0.3307, 0.9996], ["Si", 0.3268, 0.6635, 0.0006], ["Si", 0.3259, 0.1619, 0.9988], ["Si", 0.4919, 0.4945, 0.9992], ["Si", 0.6585, 0.8313, 0.001], ["Si", 0.4892, 0.9937, 0.9992], ["Si", 0.6579, 0.33, 0.9989], ["Si", 0.8235, 0.6611, 0.0016], ["Si", 0.8259, 0.1642, 0.0002], ["C", 0.1602, 0.6653, 0.0142], ["C", 0.3249, 0.9968, 0.0141], ["C", 0.1603, 0.164, 0.013], ["C", 0.3263, 0.4953, 0.0141], ["C", 0.4925, 0.8308, 0.0148], ["C", 0.4917, 0.3286, 0.0138], ["C", 0.657, 0.6624, 0.0143], ["C", 0.8278, 0.9987, 0.0146], ["C", 0.6586, 0.1628, 0.0132], ["C", 0.8248, 0.495, 0.0148], ["C", 0.9921, 0.8314, 0.0147], ["C", 0.9937, 0.3304, 0.0145], ["Si", 0.1658, 0.6668, 0.0575], ["Si", 0.3321, 0.9997, 0.0574], ["Si", 0.166, 0.1664, 0.0571], ["Si", 0.3323, 0.499, 0.0574], ["Si", 0.4987, 0.8331, 0.0577], ["Si", 0.4985, 0.3324, 0.0572], ["Si", 0.6645, 0.6656, 0.0575], ["Si", 0.8328, 0.0, 0.0577], ["Si", 0.6652, 0.166, 0.057], ["Si", 0.8316, 0.4987, 0.0577], ["Si", 0.999, 0.8334, 0.0577], ["Si", 0.9991, 0.3328, 0.0576], ["C", 0.1667, 0.5, 0.0719], ["C", 0.3333, 0.8333, 0.0719], ["C", 0.1667, 1.0, 0.0719], ["C", 0.3333, 0.3333, 0.0719], ["C", 0.5, 0.6667, 0.0719], ["C", 0.5, 0.1667, 0.0719], ["C", 0.6667, 0.5, 0.0719], ["C", 0.8333, 0.8333, 0.0719], ["C", 0.6667, 1.0, 0.0719], ["C", 0.8333, 0.3333, 0.0719], ["C", 0.0, 0.6667, 0.0719], ["C", 0.0, 0.1667, 0.0719], ["Si", 0.1667, 0.5, 0.1152], ["Si", 0.3333, 0.8333, 0.1152], ["Si", 0.1667, 1.0, 0.1152], ["Si", 0.3333, 0.3333, 0.1152], ["Si", 0.5, 0.6667, 0.1152], ["Si", 0.5, 0.1667, 0.1152], ["Si", 0.6667, 0.5, 0.1152], ["Si", 0.8333, 0.8333, 0.1152], ["Si", 0.6667, 1.0, 0.1152], ["Si", 0.8333, 0.3333, 0.1152], ["Si", 0.0, 0.6667, 0.1152], ["Si", 0.0, 0.1667, 0.1152], ["C", 0.1667, 0.6667, 0.1296], ["C", 0.3333, 0.0, 0.1296], ["C", 0.1667, 0.1667, 0.1296], ["C", 0.3333, 0.5, 0.1296], ["C", 0.5, 0.8333, 0.1296], ["C", 0.5, 0.3333, 0.1296], ["C", 0.6667, 0.6667, 0.1296], ["C", 0.8333, 0.0, 0.1296], ["C", 0.6667, 0.1667, 0.1296], ["C", 0.8333, 0.5, 0.1296], ["C", 0.0, 0.8333, 0.1296], ["C", 0.0, 0.3333, 0.1296], ["Si", 0.1667, 0.6667, 0.1728], ["Si", 0.3333, 0.0, 0.1728], ["Si", 0.1667, 0.1667, 0.1728], ["Si", 0.3333, 0.5, 0.1728], ["Si", 0.5, 0.8333, 0.1728], ["Si", 0.5, 0.3333, 0.1728], ["Si", 0.6667, 0.6667, 0.1728], ["Si", 0.8333, 0.0, 0.1728], ["Si", 0.6667, 0.1667, 0.1728], ["Si", 0.8333, 0.5, 0.1728], ["Si", 0.0, 0.8333, 0.1728], ["Si", 0.0, 0.3333, 0.1728], ["C", 1.0, 0.5, 0.187], ["C", 0.1667, 0.8333, 0.187], ["C", 0.0, 0.0, 0.187], ["C", 0.1667, 0.3333, 0.187], ["C", 0.3333, 0.6667, 0.187], ["C", 0.3333, 0.1667, 0.187], ["C", 0.5, 0.5, 0.187], ["C", 0.6667, 0.8333, 0.187], ["C", 0.5, 1.0, 0.187], ["C", 0.6667, 0.3333, 0.187], ["C", 0.8333, 0.6667, 0.187], ["C", 0.8333, 0.1667, 0.187], ["Si", 1.0, 0.5, 0.2303], ["Si", 0.1667, 0.8333, 0.2303], ["Si", 0.0, 0.0, 0.2303], ["Si", 0.1667, 0.3333, 0.2303], ["Si", 0.3333, 0.6667, 0.2303], ["Si", 0.3333, 0.1667, 0.2303], ["Si", 0.5, 0.5, 0.2303], ["Si", 0.6667, 0.8333, 0.2303], ["Si", 0.5, 1.0, 0.2303], ["Si", 0.6667, 0.3333, 0.2303], ["Si", 0.8333, 0.6667, 0.2303], ["Si", 0.8333, 0.1667, 0.2303], ["C", 0.1667, 0.6667, 0.2447], ["C", 0.3333, 0.0, 0.2447], ["C", 0.1667, 0.1667, 0.2447], ["C", 0.3333, 0.5, 0.2447], ["C", 0.5, 0.8333, 0.2447], ["C", 0.5, 0.3333, 0.2447], ["C", 0.6667, 0.6667, 0.2447], ["C", 0.8333, 0.0, 0.2447], ["C", 0.6667, 0.1667, 0.2447], ["C", 0.8333, 0.5, 0.2447], ["C", 0.0, 0.8333, 0.2447], ["C", 0.0, 0.3333, 0.2447], ["H", 0.1667, 0.6667, 0.2692], ["H", 0.3333, 0.0, 0.2692], ["H", 0.1667, 0.1667, 0.2692], ["H", 0.3333, 0.5, 0.2692], ["H", 0.5, 0.8333, 0.2692], ["H", 0.5, 0.3333, 0.2692], ["H", 0.6667, 0.6667, 0.2692], ["H", 0.8333, 0.0, 0.2692], ["H", 0.6667, 0.1667, 0.2692], ["H", 0.8333, 0.5, 0.2692], ["H", 0.0, 0.8333, 0.2692], ["H", 0.0, 0.3333, 0.2692], ["Hf", 0.0104, 0.4974, 0.8133], ["O", 0.0222, 0.031, 0.6656], ["O", 0.7054, 0.8435, 0.8479], ["O", 0.1685, 0.8516, 0.6641], ["O", 0.8326, 0.3403, 0.9011], ["Hf", 0.6659, 0.1717, 0.6881], ["O", 0.4767, 0.6715, 0.9047], ["O", 0.1437, 0.8352, 0.9622], ["O", 0.3004, 0.2542, 0.8328], ["Hf", 0.0125, 0.1964, 0.6926], ["O", 0.6496, 0.4918, 0.9002], ["O", 0.5884, 0.0035, 0.7197], ["O", 0.4131, 0.4302, 0.7283], ["O", 0.322, 0.3277, 0.9143], ["Hf", 0.5887, 0.5963, 0.7502], ["O", 0.8604, 0.3571, 0.8452], ["O", 0.0321, 0.6286, 0.7231], ["O", 0.4642, 0.1399, 0.907], ["O", 0.6149, 0.7569, 0.7244], ["O", 0.3961, 0.7719, 0.8445], ["O", 0.672, 0.6127, 0.7948], ["O", 0.9786, 0.8784, 0.7159], ["N", 0.6725, 0.3514, 0.6669], ["Hf", 0.5153, 0.3719, 0.6949], ["O", 0.6888, 0.136, 0.7742], ["O", 0.8295, 0.1651, 0.9621], ["O", 0.1695, 0.6512, 0.7878], ["O", 0.0062, 0.513, 0.6647], ["Hf", 0.195, 0.767, 0.7476], ["Hf", 0.4645, 0.9558, 0.8672], ["Hf", 0.2283, 0.3495, 0.7513], ["Hf", 0.5136, 0.3298, 0.9284], ["O", 0.4642, 0.9812, 0.9622], ["Hf", 0.823, 0.1748, 0.8709], ["O", 0.3259, 0.652, 0.9637], ["Hf", 0.8218, 0.805, 0.8196], ["O", 0.4795, 0.4798, 0.9612], ["O", 0.141, 0.9158, 0.7746], ["Hf", 0.0074, 0.9964, 0.753], ["N", 0.4638, 0.1855, 0.7907], ["Hf", 0.977, 0.3539, 0.9322], ["O", 0.5066, 0.9888, 0.6643], ["Hf", 0.8793, 0.2842, 0.7554], ["O", 0.964, 0.6712, 0.9022], ["O", 0.5277, 0.2138, 0.7195], ["Hf", 0.2577, 0.0644, 0.8081], ["O", 0.3422, 0.6762, 0.6641], ["Hf", 0.7649, 0.9851, 0.9311], ["N", 0.8421, 0.4162, 0.7852], ["Hf", 0.6714, 0.2605, 0.8102], ["Hf", 0.8165, 0.4983, 0.873], ["O", 0.4087, 0.8639, 0.7754], ["N", 0.6961, 0.5439, 0.7187], ["O", 0.2882, 0.8302, 0.8965], ["O", 0.6494, 0.0052, 0.8967], ["Hf", 0.4911, 0.0679, 0.753], ["Hf", 0.8585, 0.5271, 0.6956], ["O", 0.6403, 0.3291, 0.9618], ["Hf", 0.6408, 0.6846, 0.8801], ["O", 0.9187, 0.1205, 0.7365], ["O", 0.3001, 0.9741, 0.846], ["Hf", 0.3419, 0.526, 0.9328], ["Hf", 0.953, 0.7957, 0.934], ["O", 0.2939, 0.9584, 0.7251], ["O", 0.1044, 0.386, 0.7227], ["O", 0.9851, 0.4881, 0.9639], ["O", 0.6394, 0.3932, 0.8401], ["O", 0.3183, 0.1529, 0.96], ["N", 0.9546, 0.1598, 0.9095], ["Mg", 0.7725, 0.7631, 0.694], ["O", 0.0589, 0.3516, 0.7849], ["N", 0.8384, 0.1662, 0.6676], ["O", 0.0489, 0.6371, 0.8506], ["N", 0.1303, 0.9733, 0.9083], ["O", 0.1644, 0.3503, 0.6649], ["O", 0.4893, 0.5532, 0.8501], ["O", 0.8185, 0.6777, 0.856], ["O", 0.1607, 0.4899, 0.909], ["Hf", 0.0978, 0.8408, 0.8685], ["O", 0.3385, 0.1741, 0.6664], ["Hf", 0.1798, 0.9989, 0.6928], ["O", 0.8212, 0.3327, 0.7165], ["O", 0.8234, 0.6616, 0.9648], ["Hf", 0.1363, 0.2876, 0.8217], ["O", 0.0389, 0.9256, 0.8337], ["O", 0.8455, 0.6723, 0.6645], ["O", 0.1489, 0.3272, 0.9608], ["O", 0.3166, 0.7049, 0.7222], ["Hf", 0.4982, 0.8155, 0.6961], ["Hf", 0.1322, 0.1521, 0.927], ["O", 0.8423, 0.8973, 0.7797], ["Mg", 0.2297, 0.6217, 0.8729], ["O", 0.6348, 0.1037, 0.8431], ["Hf", 0.4967, 0.4387, 0.8183], ["O", 0.6602, 0.8473, 0.9643], ["O", 0.1742, 0.1644, 0.7212], ["O", 0.9579, 0.1607, 0.8421], ["O", 0.188, 0.4884, 0.8358], ["N", 0.3821, 0.5109, 0.7843], ["O", 0.7987, 0.8276, 0.9124], ["Hf", 0.3619, 0.6876, 0.8018], ["O", 0.4983, 0.4994, 0.6637], ["Hf", 0.3169, 0.9697, 0.9319], ["Mg", 0.1746, 0.5508, 0.6919], ["O", 0.1553, 0.1728, 0.7829], ["O", 0.6623, 0.8264, 0.6657], ["O", 0.9864, 0.9969, 0.9612]]}, "structure_after_r2scan": {"lattice_angstrom": [[9.228, 5.328, 0.0], [-9.228, 5.328, 0.0], [0.0, 0.0, 43.728]], "sites_fractional": [["Si", 0.0043, 0.5021, 0.6265], ["Si", 0.1698, 0.835, 0.6262], ["Si", 0.0064, 0.0053, 0.6268], ["Si", 0.1705, 0.3385, 0.6267], ["Si", 0.3381, 0.669, 0.6263], ["Si", 0.3389, 0.1696, 0.6271], ["Si", 0.5022, 0.5011, 0.6265], ["Si", 0.67, 0.8322, 0.6274], ["Si", 0.5027, 0.9971, 0.6261], ["Si", 0.6717, 0.3389, 0.6271], ["Si", 0.8386, 0.6682, 0.6265], ["Si", 0.8385, 0.1674, 0.6277], ["C", 0.1706, 0.6689, 0.6124], ["C", 0.3374, 0.0019, 0.6127], ["C", 0.1723, 0.171, 0.6128], ["C", 0.3364, 0.5023, 0.6123], ["C", 0.5047, 0.8334, 0.612], ["C", 0.5032, 0.3347, 0.6124], ["C", 0.6705, 0.6673, 0.6127], ["C", 0.8368, 0.9999, 0.6132], ["C", 0.6698, 0.1682, 0.6134], ["C", 0.8381, 0.5025, 0.6121], ["C", 0.0034, 0.8369, 0.6126], ["C", 0.0027, 0.3348, 0.6123], ["Si", 0.1672, 0.6669, 0.5692], ["Si", 0.3342, 0.0005, 0.5693], ["Si", 0.1677, 0.1676, 0.5694], ["Si", 0.3336, 0.5002, 0.5692], ["Si", 0.5009, 0.8331, 0.569], ["Si", 0.5003, 0.3332, 0.5693], ["Si", 0.6673, 0.6668, 0.5694], ["Si", 0.8338, 0.9997, 0.5696], ["Si", 0.6673, 0.1671, 0.5696], ["Si", 0.8339, 0.5002, 0.5691], ["Si", 0.0002, 0.834, 0.5693], ["Si", 0.0002, 0.3334, 0.5693], ["C", 0.1667, 0.5, 0.5548], ["C", 0.3333, 0.8333, 0.5548], ["C", 0.1667, 1.0, 0.5548], ["C", 0.3333, 0.3333, 0.5548], ["C", 0.5, 0.6667, 0.5548], ["C", 0.5, 0.1667, 0.5548], ["C", 0.6667, 0.5, 0.5548], ["C", 0.8333, 0.8333, 0.5548], ["C", 0.6667, 1.0, 0.5548], ["C", 0.8333, 0.3333, 0.5548], ["C", 0.0, 0.6667, 0.5548], ["C", 0.0, 0.1667, 0.5548], ["Si", 0.1667, 0.5, 0.5115], ["Si", 0.3333, 0.8333, 0.5115], ["Si", 0.1667, 1.0, 0.5115], ["Si", 0.3333, 0.3333, 0.5115], ["Si", 0.5, 0.6667, 0.5115], ["Si", 0.5, 0.1667, 0.5115], ["Si", 0.6667, 0.5, 0.5115], ["Si", 0.8333, 0.8333, 0.5115], ["Si", 0.6667, 1.0, 0.5115], ["Si", 0.8333, 0.3333, 0.5115], ["Si", 0.0, 0.6667, 0.5115], ["Si", 0.0, 0.1667, 0.5115], ["C", 0.1667, 0.6667, 0.4971], ["C", 0.3333, 0.0, 0.4971], ["C", 0.1667, 0.1667, 0.4971], ["C", 0.3333, 0.5, 0.4971], ["C", 0.5, 0.8333, 0.4971], ["C", 0.5, 0.3333, 0.4971], ["C", 0.6667, 0.6667, 0.4971], ["C", 0.8333, 0.0, 0.4971], ["C", 0.6667, 0.1667, 0.4971], ["C", 0.8333, 0.5, 0.4971], ["C", 0.0, 0.8333, 0.4971], ["C", 0.0, 0.3333, 0.4971], ["Si", 0.1667, 0.6667, 0.4539], ["Si", 0.3333, 0.0, 0.4539], ["Si", 0.1667, 0.1667, 0.4539], ["Si", 0.3333, 0.5, 0.4539], ["Si", 0.5, 0.8333, 0.4539], ["Si", 0.5, 0.3333, 0.4539], ["Si", 0.6667, 0.6667, 0.4539], ["Si", 0.8333, 0.0, 0.4539], ["Si", 0.6667, 0.1667, 0.4539], ["Si", 0.8333, 0.5, 0.4539], ["Si", 0.0, 0.8333, 0.4539], ["Si", 0.0, 0.3333, 0.4539], ["C", 1.0, 0.5, 0.4397], ["C", 0.1667, 0.8333, 0.4397], ["C", 0.0, 0.0, 0.4397], ["C", 0.1667, 0.3333, 0.4397], ["C", 0.3333, 0.6667, 0.4397], ["C", 0.3333, 0.1667, 0.4397], ["C", 0.5, 0.5, 0.4397], ["C", 0.6667, 0.8333, 0.4397], ["C", 0.5, 1.0, 0.4397], ["C", 0.6667, 0.3333, 0.4397], ["C", 0.8333, 0.6667, 0.4397], ["C", 0.8333, 0.1667, 0.4397], ["Si", 1.0, 0.5, 0.3964], ["Si", 0.1667, 0.8333, 0.3964], ["Si", 0.0, 0.0, 0.3964], ["Si", 0.1667, 0.3333, 0.3964], ["Si", 0.3333, 0.6667, 0.3964], ["Si", 0.3333, 0.1667, 0.3964], ["Si", 0.5, 0.5, 0.3964], ["Si", 0.6667, 0.8333, 0.3964], ["Si", 0.5, 1.0, 0.3964], ["Si", 0.6667, 0.3333, 0.3964], ["Si", 0.8333, 0.6667, 0.3964], ["Si", 0.8333, 0.1667, 0.3964], ["C", 0.1667, 0.6667, 0.382], ["C", 0.3333, 0.0, 0.382], ["C", 0.1667, 0.1667, 0.382], ["C", 0.3333, 0.5, 0.382], ["C", 0.5, 0.8333, 0.382], ["C", 0.5, 0.3333, 0.382], ["C", 0.6667, 0.6667, 0.382], ["C", 0.8333, 0.0, 0.382], ["C", 0.6667, 0.1667, 0.382], ["C", 0.8333, 0.5, 0.382], ["C", 0.0, 0.8333, 0.382], ["C", 0.0, 0.3333, 0.382], ["H", 0.1667, 0.6667, 0.3575], ["H", 0.3333, 0.0, 0.3575], ["H", 0.1667, 0.1667, 0.3575], ["H", 0.3333, 0.5, 0.3575], ["H", 0.5, 0.8333, 0.3575], ["H", 0.5, 0.3333, 0.3575], ["H", 0.6667, 0.6667, 0.3575], ["H", 0.8333, 0.0, 0.3575], ["H", 0.6667, 0.1667, 0.3575], ["H", 0.8333, 0.5, 0.3575], ["H", 0.0, 0.8333, 0.3575], ["H", 0.0, 0.3333, 0.3575], ["Si", 0.9954, 0.4979, 0.0001], ["Si", 0.161, 0.8311, 0.9999], ["Si", 0.994, 0.997, 0.9996], ["Si", 0.1617, 0.3315, 0.9998], ["Si", 0.3299, 0.6657, 0.0008], ["Si", 0.3289, 0.1628, 0.9991], ["Si", 0.4966, 0.4962, 0.0], ["Si", 0.6614, 0.8316, 0.0008], ["Si", 0.4942, 0.9955, 0.9996], ["Si", 0.662, 0.3313, 0.9994], ["Si", 0.8281, 0.6625, 0.001], ["Si", 0.8296, 0.1653, 0.9999], ["C", 0.1626, 0.6657, 0.014], ["C", 0.3286, 0.9978, 0.014], ["C", 0.1627, 0.1643, 0.013], ["C", 0.3296, 0.4969, 0.0141], ["C", 0.4959, 0.8316, 0.0149], ["C", 0.4948, 0.3295, 0.0141], ["C", 0.6617, 0.6639, 0.0142], ["C", 0.8305, 0.999, 0.0143], ["C", 0.6627, 0.1641, 0.0134], ["C", 0.829, 0.4966, 0.0145], ["C", 0.9958, 0.8322, 0.0143], ["C", 0.9966, 0.3313, 0.0143], ["Si", 0.1659, 0.6667, 0.0574], ["Si", 0.3325, 0.9997, 0.0573], ["Si", 0.166, 0.1662, 0.0571], ["Si", 0.3327, 0.4992, 0.0575], ["Si", 0.4993, 0.8332, 0.0577], ["Si", 0.4989, 0.3324, 0.0573], ["Si", 0.6654, 0.6659, 0.0575], ["Si", 0.8331, 1.0, 0.0575], ["Si", 0.666, 0.1662, 0.0571], ["Si", 0.8325, 0.499, 0.0575], ["Si", 0.9994, 0.8334, 0.0575], ["Si", 0.9994, 0.3329, 0.0575], ["C", 0.1667, 0.5, 0.0719], ["C", 0.3333, 0.8333, 0.0719], ["C", 0.1667, 1.0, 0.0719], ["C", 0.3333, 0.3333, 0.0719], ["C", 0.5, 0.6667, 0.0719], ["C", 0.5, 0.1667, 0.0719], ["C", 0.6667, 0.5, 0.0719], ["C", 0.8333, 0.8333, 0.0719], ["C", 0.6667, 1.0, 0.0719], ["C", 0.8333, 0.3333, 0.0719], ["C", 0.0, 0.6667, 0.0719], ["C", 0.0, 0.1667, 0.0719], ["Si", 0.1667, 0.5, 0.1152], ["Si", 0.3333, 0.8333, 0.1152], ["Si", 0.1667, 1.0, 0.1152], ["Si", 0.3333, 0.3333, 0.1152], ["Si", 0.5, 0.6667, 0.1152], ["Si", 0.5, 0.1667, 0.1152], ["Si", 0.6667, 0.5, 0.1152], ["Si", 0.8333, 0.8333, 0.1152], ["Si", 0.6667, 1.0, 0.1152], ["Si", 0.8333, 0.3333, 0.1152], ["Si", 0.0, 0.6667, 0.1152], ["Si", 0.0, 0.1667, 0.1152], ["C", 0.1667, 0.6667, 0.1296], ["C", 0.3333, 0.0, 0.1296], ["C", 0.1667, 0.1667, 0.1296], ["C", 0.3333, 0.5, 0.1296], ["C", 0.5, 0.8333, 0.1296], ["C", 0.5, 0.3333, 0.1296], ["C", 0.6667, 0.6667, 0.1296], ["C", 0.8333, 0.0, 0.1296], ["C", 0.6667, 0.1667, 0.1296], ["C", 0.8333, 0.5, 0.1296], ["C", 0.0, 0.8333, 0.1296], ["C", 0.0, 0.3333, 0.1296], ["Si", 0.1667, 0.6667, 0.1728], ["Si", 0.3333, 0.0, 0.1728], ["Si", 0.1667, 0.1667, 0.1728], ["Si", 0.3333, 0.5, 0.1728], ["Si", 0.5, 0.8333, 0.1728], ["Si", 0.5, 0.3333, 0.1728], ["Si", 0.6667, 0.6667, 0.1728], ["Si", 0.8333, 0.0, 0.1728], ["Si", 0.6667, 0.1667, 0.1728], ["Si", 0.8333, 0.5, 0.1728], ["Si", 0.0, 0.8333, 0.1728], ["Si", 0.0, 0.3333, 0.1728], ["C", 1.0, 0.5, 0.187], ["C", 0.1667, 0.8333, 0.187], ["C", 0.0, 0.0, 0.187], ["C", 0.1667, 0.3333, 0.187], ["C", 0.3333, 0.6667, 0.187], ["C", 0.3333, 0.1667, 0.187], ["C", 0.5, 0.5, 0.187], ["C", 0.6667, 0.8333, 0.187], ["C", 0.5, 1.0, 0.187], ["C", 0.6667, 0.3333, 0.187], ["C", 0.8333, 0.6667, 0.187], ["C", 0.8333, 0.1667, 0.187], ["Si", 1.0, 0.5, 0.2303], ["Si", 0.1667, 0.8333, 0.2303], ["Si", 0.0, 0.0, 0.2303], ["Si", 0.1667, 0.3333, 0.2303], ["Si", 0.3333, 0.6667, 0.2303], ["Si", 0.3333, 0.1667, 0.2303], ["Si", 0.5, 0.5, 0.2303], ["Si", 0.6667, 0.8333, 0.2303], ["Si", 0.5, 1.0, 0.2303], ["Si", 0.6667, 0.3333, 0.2303], ["Si", 0.8333, 0.6667, 0.2303], ["Si", 0.8333, 0.1667, 0.2303], ["C", 0.1667, 0.6667, 0.2447], ["C", 0.3333, 0.0, 0.2447], ["C", 0.1667, 0.1667, 0.2447], ["C", 0.3333, 0.5, 0.2447], ["C", 0.5, 0.8333, 0.2447], ["C", 0.5, 0.3333, 0.2447], ["C", 0.6667, 0.6667, 0.2447], ["C", 0.8333, 0.0, 0.2447], ["C", 0.6667, 0.1667, 0.2447], ["C", 0.8333, 0.5, 0.2447], ["C", 0.0, 0.8333, 0.2447], ["C", 0.0, 0.3333, 0.2447], ["H", 0.1667, 0.6667, 0.2692], ["H", 0.3333, 0.0, 0.2692], ["H", 0.1667, 0.1667, 0.2692], ["H", 0.3333, 0.5, 0.2692], ["H", 0.5, 0.8333, 0.2692], ["H", 0.5, 0.3333, 0.2692], ["H", 0.6667, 0.6667, 0.2692], ["H", 0.8333, 0.0, 0.2692], ["H", 0.6667, 0.1667, 0.2692], ["H", 0.8333, 0.5, 0.2692], ["H", 0.0, 0.8333, 0.2692], ["H", 0.0, 0.3333, 0.2692], ["Hf", 0.0221, 0.49, 0.8141], ["O", 0.0252, 0.0258, 0.6652], ["O", 0.7073, 0.835, 0.8488], ["O", 0.1707, 0.847, 0.6634], ["O", 0.8444, 0.3385, 0.9002], ["Hf", 0.6709, 0.1675, 0.6874], ["O", 0.475, 0.6591, 0.9032], ["O", 0.1533, 0.8383, 0.9618], ["O", 0.3057, 0.2435, 0.8318], ["Hf", 0.0155, 0.1879, 0.6918], ["O", 0.6648, 0.4944, 0.9005], ["O", 0.5971, 0.999, 0.7188], ["O", 0.4206, 0.4251, 0.7279], ["O", 0.3325, 0.3324, 0.9145], ["Hf", 0.5966, 0.5893, 0.7502], ["O", 0.8683, 0.3446, 0.8443], ["O", 0.0399, 0.6218, 0.7223], ["O", 0.4777, 0.1555, 0.9093], ["O", 0.618, 0.7481, 0.7243], ["O", 0.4042, 0.7453, 0.8423], ["O", 0.6762, 0.6092, 0.7959], ["O", 0.9848, 0.871, 0.7155], ["N", 0.6764, 0.3474, 0.6666], ["Hf", 0.5184, 0.3667, 0.6943], ["O", 0.6978, 0.1317, 0.7729], ["O", 0.8378, 0.1666, 0.9617], ["O", 0.1788, 0.6355, 0.7861], ["O", 0.0097, 0.5098, 0.6641], ["Hf", 0.2012, 0.7591, 0.7472], ["Hf", 0.4782, 0.9267, 0.8654], ["Hf", 0.2343, 0.3394, 0.7506], ["Hf", 0.5261, 0.3397, 0.9294], ["O", 0.4766, 0.9862, 0.9625], ["Hf", 0.8299, 0.1663, 0.871], ["O", 0.3303, 0.6587, 0.9638], ["Hf", 0.8337, 0.804, 0.8213], ["O", 0.4878, 0.4844, 0.9619], ["O", 0.1528, 0.9072, 0.7742], ["Hf", 0.0139, 0.9873, 0.7529], ["N", 0.474, 0.1796, 0.79], ["Hf", 0.9888, 0.3547, 0.9314], ["O", 0.51, 0.9861, 0.6639], ["Hf", 0.89, 0.2803, 0.7545], ["O", 0.9774, 0.6734, 0.9004], ["O", 0.5308, 0.2072, 0.7186], ["Hf", 0.2702, 0.0547, 0.808], ["O", 0.3444, 0.6737, 0.6638], ["Hf", 0.7791, 0.9851, 0.932], ["N", 0.8547, 0.4092, 0.7852], ["Hf", 0.6816, 0.2505, 0.8098], ["Hf", 0.8289, 0.4944, 0.8713], ["O", 0.4184, 0.859, 0.7742], ["N", 0.701, 0.5377, 0.7181], ["O", 0.3116, 0.8481, 0.8963], ["O", 0.6596, 0.996, 0.897], ["Hf", 0.5, 0.063, 0.752], ["Hf", 0.8641, 0.5227, 0.6953], ["O", 0.6499, 0.333, 0.9624], ["Hf", 0.6555, 0.6796, 0.8816], ["O", 0.9263, 0.1113, 0.7359], ["O", 0.3205, 0.9575, 0.8432], ["Hf", 0.3467, 0.5264, 0.9354], ["Hf", 0.9677, 0.7949, 0.9334], ["O", 0.3006, 0.9487, 0.7239], ["O", 0.1094, 0.3784, 0.7227], ["O", 0.9935, 0.4886, 0.9631], ["O", 0.648, 0.3843, 0.8393], ["O", 0.3218, 0.1554, 0.9603], ["N", 0.9654, 0.1582, 0.909], ["Mg", 0.7747, 0.756, 0.694], ["O", 0.0648, 0.3345, 0.7841], ["N", 0.844, 0.1631, 0.6669], ["O", 0.03, 0.6315, 0.846], ["N", 0.1425, 0.9744, 0.9077], ["O", 0.1645, 0.3451, 0.6645], ["O", 0.4841, 0.5354, 0.8527], ["O", 0.8036, 0.6595, 0.8546], ["O", 0.1751, 0.4798, 0.9078], ["Hf", 0.1277, 0.8369, 0.8691], ["O", 0.3413, 0.1691, 0.6657], ["Hf", 0.1872, 0.9934, 0.6926], ["O", 0.8268, 0.3274, 0.7159], ["O", 0.8321, 0.6645, 0.9641], ["Hf", 0.1317, 0.2619, 0.8205], ["O", 0.0533, 0.9165, 0.8354], ["O", 0.8473, 0.6672, 0.6641], ["O", 0.1582, 0.3307, 0.961], ["O", 0.323, 0.6953, 0.7224], ["Hf", 0.5027, 0.8099, 0.6959], ["Hf", 0.1452, 0.1527, 0.927], ["O", 0.852, 0.8864, 0.7801], ["Mg", 0.318, 0.5605, 0.8697], ["O", 0.6416, 0.0913, 0.8428], ["Hf", 0.5048, 0.4319, 0.8192], ["O", 0.6633, 0.8438, 0.9639], ["O", 0.1822, 0.1579, 0.7205], ["O", 0.9538, 0.1369, 0.8413], ["O", 0.186, 0.4598, 0.8356], ["N", 0.3913, 0.5029, 0.7834], ["O", 0.8077, 0.8241, 0.9125], ["Hf", 0.3743, 0.6814, 0.7983], ["O", 0.4991, 0.494, 0.6635], ["Hf", 0.3353, 0.9808, 0.932], ["Mg", 0.1777, 0.5443, 0.6918], ["O", 0.1644, 0.1602, 0.7818], ["O", 0.6646, 0.8218, 0.6654], ["O", 0.9907, 0.9967, 0.9605]]}, "definitions": "The barrier for holes is the channel's valence edge less the insulator's, and that for electrons is the insulator's conduction edge less the channel's. By our own rule, the glass's valence edge passes over one filled level for every 20 anions, which in oxides usually puts it 0.2 to 0.7 eV under the highest, and with nitrogen can put it further. Its conduction edge passes over up to as many empty levels that are spread over fewer than ten atoms.", "run_times": ["r²SCAN and HSE06 on the channel's crystal (8 atoms): 8 s on 16 vCPUs (Intel Xeon).", "melt, quench and vibrations of the glass with PET-MAD, 6 runs (104 atoms): 2,683 to 4,597 s each on 4 vCPUs (AMD EPYC).", "r²SCAN relaxation of the glass in the DFT code, 6 runs (104 atoms): 285 to 1,896 s each on 16 vCPUs (Intel Xeon).", "levels of the glass in the DFT code, once with HSE06 and twice with dielectric-dependent PBE0, 6 runs (104 atoms): 720 to 945 s each on 16 vCPUs (Intel Xeon).", "melt and quench of the insulator on the channel with PET-MAD, 10 runs (275 atoms): 876 to 2,430 s each on 16 vCPUs (AMD EPYC, Intel Xeon).", "r²SCAN relaxation of the stack in the DFT code, 10 runs (371 atoms): 260 to 556 s each on 16 vCPUs (Intel Xeon)."]}